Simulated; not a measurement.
{"formula": "Ba4TiN4", "space_group": "P-1", "property": "point defect", "of": {"defect": "Nb on Ti's site"}, "method": {"name": "r²SCAN supercell at one k-point, searched from several starting structures in PBEsol, relaxed in VASP, given its energies by single points in our DFT code, corrected for its size, and set against HSE06's band edges", "program": "VASP 6.6.1 for the supercells' structures, with our DFT code for their energies, our DFT code for the band edges and the permittivity, and pydefect 0.10.1 for the correction", "known_error": "Twenty donors' levels were 0.15 eV from measured ones on average, but the seven deeper than 0.1 eV were 0.4 off and the worst 1.4; formation energies were 0.5 eV off for Schottky and Frenkel pairs, nearly all in halides, and a like calculation of neutral oxygen vacancies was 0.8 eV off. All those tests but the oxygen vacancies' had VASP's energies for the supercells, and not our DFT code's. The cells weren't relaxed again in our DFT code, which would usually change the energies only slightly."}, "notes": ["Charges from +1 to −1 were calculated, in a supercell of 54 atoms whose images lie 10.7 Å apart. There, at one mean-value k-point, away from Γ, VASP relaxed ten defect structures with PBEsol, and then, with r²SCAN, the best at each charge that the defect held. A relaxation stops, often at its first step in the second functional, once it is predicted to gain under 4 meV more in the first or 8 meV in the second, and that gain is counted. One that runs out of steps may have up to 50 meV left. The size correction (after Kumagai and Oba) uses a static permittivity of 21 to 31 by axis.", "Only the nearest neighbours are listed, so longer bonds may be left out.", "The remaining notes are on the crystal's structure and ground state.", "The gap in r²SCAN is typically 20 to 30% too narrow, by our tests."], "caution": "Some of these results are doubtful; see the notes after them.", "structure": {"cell": {"a": 6.716, "b": 6.79, "c": 9.646, "alpha": 72.2, "beta": 79.42, "gamma": 66}, "sites": [["Ba", "2i", 0.2114, 0.005, 0.0617], ["Ba", "2i", 0.2471, 0.7304, 0.4604], ["Ba", "2i", 0.2697, 0.0766, 0.6542], ["Ba", "2i", 0.2914, 0.5245, 0.8797], ["Ti", "2i", 0.2312, 0.3381, 0.2562], ["N", "2i", 0.035, 0.1746, 0.3177], ["N", "2i", 0.0755, 0.6388, 0.1373], ["N", "2i", 0.4004, 0.3141, 0.4113], ["N", "2i", 0.4591, 0.1807, 0.1267]], "relaxed_in": "r²SCAN", "starting_structure": "a calculated one from the Materials Project"}, "values": {"host_band_gap_eV": 1.67, "stable_charges": [1, 0], "further_charges_may_be_stable": true, "transition_levels": [{"charges": "+1/0", "above_valence_band_eV": 1.66, "below_conduction_band_eV": 0.02, "kind": "shallow donor"}], "formation_energy_with_fermi_level_at_valence_band_top_eV": {"+1": -1.19, "0": 0.47}, "formation_energy_with_fermi_level_in_mid_gap_eV": -0.35, "growth_for_these_energies": {"chemical_potentials_from_elements_at_0_K_eV": {"Nb": -4.38, "Ti": -4.39}, "in_equilibrium_with": ["the phases into which the crystal would decompose, in its place", "solid Ba₁₂N₇ from our own calculations", "solid BaN₂ from the Materials Project", "solid Ba₅Ti₂N₆ from the Materials Project", "solid Ba₁₆Nb₅N₁₉ from the Materials Project"]}}, "ground_state": {"method": "r²SCAN", "program": "our DFT code", "energy_above_hull_meV_per_atom": 44, "magnetic_order": "none"}, "notes_on_the_results": {"notes": ["Aligned by the mean electrostatic potential, HSE06's valence-band top lies 0.43 eV below r²SCAN's, and its conduction-band bottom 0.16 eV above r²SCAN's, whose gap is 1.09 eV with the supercell's settings. Unless it is said below, a deep level stays put while those edges move, so its depth changes by that edge's shift.", "The formation energies and levels are from single points in our DFT code with r²SCAN, at the same k-point, on the structures that VASP relaxed: the perfect cell's and the defect's at a charge of +1. The elements' energies are our DFT code's too, as the chemical potentials are. The structures, the spins, the orbitals that decide which states count and the band masses are VASP's. So are r²SCAN's own gap and band edges above.", "The level (+1/0) is shallow: no deeper state of its electron was found by a search that began in PBEsol, and a hydrogen-like model with a calculated band mass of 0.76 free-electron masses binds it by roughly 0.015 eV.", "At a charge of +1, it has 4 N at 1.98 Å, where Ti had 4 N at 1.96 Å.", "By these energies the crystal can't form from N₂ at 1000 K and 1 bar (−1.03 eV for N), so, of the growths that its competing phases allow, the one that needs the least of that gas is taken, whether or not it is the best. These energies put the crystal 44 meV per atom above its competing phases of other formulas, so it is taken as level with them, which narrows the chemical potentials' range or fixes them.", "Where Nb has a partly filled d or f shell, its levels are less sure, since r²SCAN misplaces such a shell. At a charge of −1 the extra electrons spread widely from each of the search's usual starting structures that settled in PBEsol, whose conduction band lies too low. So four distorted starting structures were relaxed again at a k-point where that band lies 0.08 eV higher. None gave a settled structure with those electrons localised in the gap. A DX centre isn't ruled out.", "With the Fermi level less than 1.19 eV above the valence-band top its energy is below zero, so it would form until it had pushed the Fermi level back."]}, "run_times": {"this_property": ["Our DFT code, r²SCAN single point (18 atoms, 24 k-points): 18 s on 4 vCPUs (Intel Xeon).", "Our DFT code, HSE06 single point with band energies (18 atoms, 48 k-points, bands at 1 k-point): 2.6 min on 32 vCPUs (Intel Xeon).", "Our DFT code, r²SCAN single point with band energies (18 atoms, 60 k-points, bands at 4 k-points): 10 s on 16 vCPUs (Intel Xeon).", "Our DFT code, r²SCAN DFPT Γ-point phonons, permittivity and Born charges with their ground state (18 atoms, 75 k-points, further k-points of its own for the field's response): 91 s on 16 vCPUs (AMD EPYC).", "pydefect, finite-size charge corrections, 9 runs: 3 to 4 s each on 4 vCPUs (Intel Xeon), summing to 30 s.", "Our DFT code, r²SCAN single point, 2 runs (54 atoms, 1 k-point): 18 s and 22 s (charged cell) on 4 vCPUs (Intel Xeon).", "Its runs, timed or not, include those on the perfect crystal, and any on an element, but not those behind its hull of competing phases."]}}